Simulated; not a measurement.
{"molecule": "GeCl2I", "what": "The cross section and rate for the ionisation of dichloroiodogermyl radical by electrons, with its polarisability, in the gas", "formula": "Cl2GeI", "about": "Each species is calculated as one molecule in vacuum, in its lowest form found. Molecules are chosen to fill series, and some have never been made.", "series": ["The ions of MCl2I, in the gas", "The ions of GeIX2, in the gas", "The ions of GeCl2X, in the gas", "The ions of GeClₙI, in the gas", "The ions of GeCl₃₋ₙIₙ, in the gas", "The ions of GeCl2Iₙ, in the gas"], "method": {"structure": "The lowest form found of the neutral, a doublet, from starts that the learned potential OrbMol-v2 proposed. It was relaxed in ωB97X-D3(BJ), in PySCF.", "cross_section": "The binary-encounter-Bethe (BEB) model of Kim and Rudd (Phys. Rev. A 50, 3954), a formula with no fitted constant, on the binding and kinetic energies of Hartree–Fock orbitals from PySCF 2.15.1. Those are in def2-TZVP. The level with the largest share (89%) of the orbital that ωB97X-D3(BJ)'s ion lacks is moved to ωB97M-V's vertical ionisation energy, as is any that lies above that, and the others keep Hartree–Fock's energies, which are often too deep. The rates depend strongly on those levels, so they're rougher than the peak. It's the total over all the ions that a collision gives, but leaves out excitation followed by autoionisation. Orbitals of like energies are listed together. Atoms beyond Ne have that basis uncontracted, and SBKJC core potentials, after Huo and Kim (Chem. Phys. Lett. 319, 576). Ionisation from those cores is left out.", "on_G₀W₀'s_levels": "The same sum, on ωB97X-D3(BJ)'s orbitals in that basis, with their binding energies from PySCF's G₀W₀ (density-fitted, by analytic continuation), and with no level moved. Each estimates a band of the photoelectron spectrum, without spin–orbit coupling, though beyond about 20 eV a real band often breaks up into satellites. Levels that DFT puts deeper than 40 eV only keep DFT's energies, and are marked so. A level's make-up is Löwdin's, in the free atoms' orbitals. Each spin has levels of its own, which only roughly stand for the ion's multiplets.", "dipole_and_polarisability": "ωB97M-V without its VV10 term, in PySCF, with all electrons in x2c-TZVPPall and diffuse functions. The polarisability is the electronic part alone, from the dipole in small static fields."}, "checks_against_measurements": ["On 13 measured peak cross sections of main-group molecules (etchants, CO2 and halides of Si, Ga, Ge and Sn), BEB on Hartree–Fock's levels is off by a mean of 1.54 Å² (20.6%), and it misses the limits that were set beforehand (20% in values, 50% in their differences, and 85% of those with the right sign). Its mean signed error is -9.8%, and its largest is 3.71 Å². Its differences between related molecules are 38% off, and 10 of the 11 that are clearly not zero have the right sign. On those 13, BEB on G₀W₀'s levels is off by 22.7%, and misses the limits too. On 7 more (alcohols, oxides of nitrogen and C2H2), which are too few to judge, the two are off by 12.5% and 20.6%, or 16.1% and 19.5% with a rough value for SiMe4.", "The rates, and the cross sections away from the peak, aren't checked.", "On 240 measured photoelectron bands up to 20 eV, of 50 small closed-shell molecules with no metal (matched in order), G₀W₀ is off by a mean of 0.24 eV (1.6%) and at most 1.0 eV, which passes the limit of 3% that was set beforehand. On 58 measured first bands of closed shells, many with heavy atoms, G₀W₀ is off by a mean of 0.15 eV (1.3%) and at most 0.5 eV, which passes the limit of 3% that was set beforehand. Radicals' aren't checked.", "On 16 measured polarisabilities (of hydrides, halides, three metallocenes and OsO4), ωB97M-V is off by a mean of 0.31 Å³ (3.6%), which passes the limit of 6% that was set beforehand, as do its trends. It had no case like this one, so this counts as unchecked."], "vertical_ionisation_energy_eV": {"ωB97M-V": 9.09, "PBE0-D3(BJ)": 9.05, "r²SCAN-D4": 9.05, "B2GP-PLYP-D3(BJ)": 8.98, "CCSD(T)": 8.99}, "Hartree–Fock_orbitals_[binding_eV,kinetic_eV,electrons]": [[9.9, 17.6, 1, "moved to the ionisation energy"], [10.8, 13.8, 3], [11.1, 14.7, 1], [12.2, 19.1, 1], [12.8, 23.7, 3], [12.9, 20.6, 1], [13.2, 22.8, 1], [13.6, 20.4, 1], [14.2, 18.9, 2], [14.5, 17.8, 1], [14.6, 21.0, 1], [15.2, 21.5, 1], [18.4, 15.6, 1], [19.5, 14.4, 1], [24.9, 9.9, 1], [25.4, 10.0, 1], [29.7, 14.7, 2], [30.5, 13.0, 2]], "BEB_cross_section_Å²": {"10 eV": 0.106, "12 eV": 0.69, "15 eV": 2.65, "20 eV": 6.31, "30 eV": 10.7, "50 eV": 13.8, "70 eV": 14.0, "100 eV": 13.1, "200 eV": 9.78, "500 eV": 5.47, "1000 eV": 3.24}, "its_peak": {"eV": 62, "Å²": 14.0}, "BEB_rate_coefficient_for_Maxwellian_electrons_m³_per_s": {"kT = 2 eV": {"value": 4.2e-16, "with_the_methods'_highest_and_lowest_ionisation_energies": [4.2e-16, 4.4e-16]}, "kT = 3 eV": {"value": 3.5e-15, "with_the_methods'_highest_and_lowest_ionisation_energies": [3.5e-15, 3.5e-15]}, "kT = 5 eV": {"value": 2.2e-14, "with_the_methods'_highest_and_lowest_ionisation_energies": [2.2e-14, 2.2e-14]}, "kT = 10 eV": {"value": 1.1e-13, "with_the_methods'_highest_and_lowest_ionisation_energies": [1.1e-13, 1.1e-13]}}, "on_G₀W₀'s_levels": {"G₀W₀_levels_[binding_eV,kinetic_eV,electrons,make-up]": [[9.3, 18.6, 1, "28% I 5p, 26% Cl 3p"], [10.4, 14.5, 3, "90% I 5p"], [10.7, 15.0, 1, "82% I 5p"], [11.7, 20.4, 1, "63% Cl 3p, 29% I 5p"], [12.0, 23.8, 3, "97% Cl 3p"], [12.2, 21.9, 2, "85% Cl 3p"], [12.8, 19.6, 1, "81% Cl 3p"], [13.2, 18.3, 2, "64% Cl 3p"], [13.6, 17.3, 1, "48% Cl 3p, 26% I 5p"], [13.8, 21.0, 1, "76% Cl 3p"], [14.2, 21.4, 1, "78% Cl 3p"], [17.2, 15.2, 1, "37% Cl 3p, 34% Ge 4s"], [17.7, 14.5, 1, "40% Ge 4s, 32% Cl 3p"], [21.9, 10.3, 2, "81% I 5s"], [25.1, 14.9, 2, "88% Cl 3s"], [25.8, 12.8, 2, "78% Cl 3s"]], "BEB_cross_section_Å²": {"10 eV": 0.075, "12 eV": 0.842, "15 eV": 3.39, "20 eV": 7.41, "30 eV": 12.3, "50 eV": 15.4, "70 eV": 15.5, "100 eV": 14.4, "200 eV": 10.7, "500 eV": 5.92, "1000 eV": 3.5}, "its_peak": {"eV": 60, "Å²": 15.6}, "BEB_rate_coefficient_for_Maxwellian_electrons_m³_per_s": {"kT = 2 eV": 5.2e-16, "kT = 3 eV": 4.2e-15, "kT = 5 eV": 2.6e-14, "kT = 10 eV": 1.3e-13}, "agreement": "Its first level, at 9.29 eV, is 1% above ωB97M-V's vertical ionisation energy without its spin–orbit shift. Its peak is 11% above that on Hartree–Fock's levels, and its rate at kT = 3 eV is 21% above theirs."}, "in_ωB97M-V": {"dipole_moment_D": 1.28, "mean_polarisability_Å³": 14.6}, "atoms_in_ωB97X-D3(BJ)_Å": "Ge 0.000 0.000 0.000; Cl 1.596 -1.104 -0.913; Cl 0.661 2.035 0.153; I -0.443 -0.901 2.276", "run_times": ["ωB97X-D3(BJ) relaxations of a neutral species, with its vibrations, and its single points in four functionals and with spin–orbit coupling, and its ions at that structure, its Hartree–Fock orbitals and its dipole in small fields, in PySCF (4 atoms): 435 s on 4 vCPUs (AMD EPYC).", "ωB97X-D3(BJ) single points of a neutral and its cation, with the neutral's Hartree–Fock orbitals and G0W0 levels, in PySCF (4 atoms): 95 s on 4 vCPUs (Intel Xeon)."]}